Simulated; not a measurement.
{"step": "AlCl3* → AlCl2* + Cl*", "covered_by": "CO*, 6 in the cell, or 6.6 a nm²", "face": "CoAl(110)", "about": "Part of a network of reactions for the thermal atomic layer deposition of CoAl on itself. The slab was cut from the crystal at rev-vdW-DF2's lattice (a = 2.839 Å), and is 6.2 Å thick, with its lowest 50% of atoms held and Al and Co outermost. It's the face that NiAl and RhAl have lowest in rev-vdW-DF2, and its surface energy is 5% above that of CoAl's own lowest, (210), at the middle of the film's range of chemical potentials. In rev-vdW-DF2's tests of this slab with Cl, CO and an adatom, a finer k-mesh than the energies' moved an energy of adsorption by up to 0.02 eV (0.8%), a wider cell (where the site was the same) by 0.006 eV (0.3%), and more held layers by 0.04 eV (1.9%), where the percentages are of those energies' mean size. The clean slab has no moment in rev-vdW-DF2, but r²SCAN+rVV10 has a magnetic state that is 41 meV an atom lower, which isn't used.", "method": "Plane-wave PAW DFT in our DFT code. rev-vdW-DF2 made the structures and vibrations, from starts that learned potentials proposed, and r²SCAN+rVV10, optB88-vdW and RPBE are single points on those structures. optB88-vdW is close kin to rev-vdW-DF2, so their agreement shows little. RPBE has no dispersion, so it binds large fragments too weakly, to the slab and to each other. A star marks what is adsorbed. Energies are electronic, with no zero-point energy unless they say so. PET-MAD ran with D3 dispersion. The slab is Al32Co32, with its lowest 32 atoms held, in a cell of 0.91 nm² by 22.5 Å, with a dipole correction. Its k-mesh is 2×2 shifted for structures and 3×3 shifted for energies, which are extrapolated from a Gaussian smearing of 0.2 eV. Each energy had a search for lower electronic states. rev-vdW-DF2's also tested for a magnet, and the other methods have spin only where it found one. In a bond or a structure the slab's atoms are marked (s) and the layer's (l), and z is from the slab's highest atom under the layer alone. Atoms count as bonded within 1.22 times the sum of their covalent radii plus 0.1 Å, and hollows of different stacking aren't told apart. Wavenumbers are with the slab held still, so by the reduced mass the stretch of a bond to one of its atoms is too low, by up to about half where that atom is much the lighter. The layer is held still too, so the stretch of a heavy atom's bond to one of its light atoms can be several times too low. The layer's copies are spectators, and whatever the equation names is added to them. Every structure has that same count, which stay whole on the slab but are arranged anew, and its energy is taken against the layer alone, as its own search arranged it, which needn't be the lowest way. What is added can squeeze the spectators into the rest of a small cell, which can cost more than on a wide face at this coverage. Only a metal atom that is added, bare or in a complex, may bond to spectators, and not if one of its ligands is their like. Any other bond to one counts as another species, and so as another step. Whether such a layer would form, or last at a process's temperature, isn't tested here. Each reactant and product is at its lowest found, in a cell of its own with the whole layer. But AlCl3* was sought by landing the free molecule, so a lower form may lie behind a barrier. A path may pass through such a form, and the values still count from the given one.", "the_layer_alone_in_rev-vdW-DF2": {"copies_by_their_bonds": {"C to 1 Co": 6}}, "search": "The learned potential PET-MAD began 18 scans and 40 guesses with the bonds half made, tried tops in 64 further arrangements of the spectators, and refined the lowest. DFT tried 3 of its lowest paths, and a lower one may exist. Moves between sites, of the spectators too, are taken to be faster than the step.", "known_errors": ["Against 15 barriers of small molecules on Ru, Rh, Ir and NiAl, derived from measurements (three are those of functionals that match molecular beams, one of them RPBE), the mean absolute error was 0.41 eV (46% of the mean size) in rev-vdW-DF2, 0.50 (55%) in r²SCAN+rVV10, 0.35 (39%) in optB88-vdW and 0.16 (18%) in RPBE. On average rev-vdW-DF2 put the 7 from the gas 0.56 eV (77%) too low, the 5 splittings on the surface 0.29 eV (31%) too low and the 3 recombinations 0.28 eV (22%) too high. In rev-vdW-DF2, 29 differences between them of over 0.2 eV (0.87 on average) were 58% off, and 86% had the right sign. So rev-vdW-DF2 missed our pass mark (0.2 eV and 25%, with differences under 50% off and 85% right in sign). RPBE met it. Trends between faces are barely tested. No measured case had a halogen, a precursor or a large ligand, or was on Mo or a silicide.", "In all 26 whole reactions that were checked against tabulated enthalpies (of metal halides, carbonyls and RuO₄), all four methods put the way from the gaseous precursor to the film too far uphill, by a mean 1.6 to 1.9 eV a molecule (47% to 57% of the mean size). Their spread doesn't show this error, and how it's shared among the steps is unknown.", "That check is of clean faces. Among spectators only two values were checked, water's binding among O on Ru and CO's barrier to burning among O on Rh (with 0.44 of a layer, against the measured 0.5), and the mean absolute error was 0.18 eV (20% of the mean size) in rev-vdW-DF2, 0.33 (37%) in r²SCAN+rVV10, 0.18 (21%) in optB88-vdW and 0.27 (30%) in RPBE. These are too few for a pass.", "A lower arrangement may exist. A fragment that is no step's reactant has seldom had such a start.", "Of 161 random states and tops on covered faces, a search twice as long from another seed found one lower by over 0.1 eV for 29 (18%), by 1.12 eV at most, and only a higher one for 25. It found one for 1 of the 2 that had none.", "In 14 random cases with no spin in the narrower cells, VASP's r²SCAN+rVV10 gave the saddles' heights over their two ends within 0.008 eV of this program's on average (1.0% of their mean size), and 0.04 eV at worst."], "outcome": "The top is a saddle that was converged on DFT's forces, with a negative curvature along its mode. DFT relaxations from its two sides gave the structures before and after it. Those could stop at 0.05 eV/Å, so either may be a shelf and no true minimum.", "top_above_the_reactants_eV": {"covered": {"rev-vdW-DF2": 1.13, "r²SCAN+rVV10": 1.24, "optB88-vdW": 1.15, "RPBE": 1.16, "range": "0.11 eV, 9% of their mean size (0.11 eV without RPBE)"}, "clean": {"r²SCAN+rVV10": 0.2, "optB88-vdW": 0.43, "RPBE": 0.48}}, "top_above_the_free_molecule_eV": {"covered": {"rev-vdW-DF2": -0.23, "r²SCAN+rVV10": -0.44, "optB88-vdW": -0.26, "RPBE": 1.58, "range": "2.02 eV, 322% of their mean size (0.21 eV without RPBE)", "signs": "differ, but only by RPBE's"}, "clean": {"r²SCAN+rVV10": -1.87, "optB88-vdW": -1.53, "RPBE": -0.49}}, "rise_of_the_top_from_the_clean_face_eV": {"r²SCAN+rVV10": 1.43, "optB88-vdW": 1.27, "RPBE": 2.06, "signs": "agree"}, "entrance": "PET-MAD pressed the molecule through the layer onto the slab and lifted it off in several ways, and DFT relaxed only the highest point of the lowest one or two, with the height of its centre held and springs that keep its bonds from stretching far, which can raise it. A point whose layer then moved by over 0.8 Å is passed over, so the easiest way in may be lower. It lay 4.9 Å from the slab, and at -0.42 eV against the free molecule in rev-vdW-DF2. So no clear barrier over the gas was seen, but the potential may hide one further in.", "rates": {"about": "By transition-state theory, at kT/h over the highest in free energy of the top and the two sides, with no tunnelling, diffusion or count of equivalent paths. Where two fragments meet, a constant is per site, and is to be multiplied by both coverages. The adsorbate's atoms vibrate harmonically on a rigid slab, with imaginary modes and those under 50 cm⁻¹ raised to that, which understates the entropy of what is loosely bound. They leave out the layer's own vibrations and the entropy of its arrangements. The products apart have no energy here, so no rise to them is counted.", "°C": [200, 300, 400], "forward": {"rev-vdW-DF2_zero_point_change_to_the_top_eV": -0.01, "rev-vdW-DF2_prefactor_over_the_top_at_300_°C_per_s": "3.0e+12", "log10_rate_constant_per_s": {"rev-vdW-DF2": [0.6, 2.7, 4.1], "r²SCAN+rVV10": [-0.6, 1.7, 3.3], "optB88-vdW": [0.3, 2.5, 4.0], "RPBE": [0.2, 2.4, 3.9], "range": [1.2, 1.0, 0.8], "range_without_RPBE": [1.2, 1.0, 0.8]}}, "from_the_gas": {"about": "Of an ideal gas that is trapped at every collision, and then either leaves or takes this step, on 15 sites a nm². It assumes a free way to where the path begins, which may be a ready hole in the layer, so the real chance may be orders of magnitude lower.", "collisions_per_site_and_s_at_10_Pa": [7000.0, 6400.0, 5900.0], "log10_chance_per_collision_if_the_way_in_is_free": {"rev-vdW-DF2": [-2.8, -3.0, -3.1], "r²SCAN+rVV10": [-0.6, -1.2, -1.5], "optB88-vdW": [-2.5, -2.7, -2.9], "RPBE": [-22.0, -18.9, -16.7], "range": [21.4, 17.7, 15.2], "range_without_RPBE": [2.2, 1.8, 1.6]}}}, "in_rev-vdW-DF2": {"apart": {"AlCl3*": "Al to 3 Al and 1 Co; Cl to 1 Al; Cl to 1 Co"}, "along_the_path": {"before": {"eV_against_the_top_on_the_structures_mesh": -1.12, "parting_Al1–Cl4_Å": 2.23, "bonded": "Al to 3 Al and 1 Co; Cl to 1 Co; Cl to 1 Al"}, "top": {"eV_against_the_top_on_the_structures_mesh": 0.0, "parting_Al1–Cl4_Å": 4.19, "bonded": "Al to 2 Al and 1 Co; Cl to 1 Co; Cl to 2 Al"}, "after": {"eV_against_the_top_on_the_structures_mesh": -0.24, "parting_Al1–Cl4_Å": 5.19, "bonded": "Al to 2 Al and 1 Co; Cl to 1 Co; Cl to 1 Al"}}, "at_the_top": {"bonds_to_the_slab_Å": {"Al1–Co(s)": [2.26], "Al1–Al(s)": [2.99, 3.04], "Cl3–Co(s)": [2.46], "Cl4–Al(s)": [2.39, 2.65]}, "own_bonds_Å": {"Al1–Cl2": 2.09, "Al1–Cl3": 2.23}, "bader_charge_e": -0.27, "bader_charges_e": {"Al1": 1.95, "Cl2": -0.76, "Cl3": -0.71, "Cl4": -0.74}, "work_function_eV": {"the_layer_alone": 5.87, "with_it": 6.15}, "wavenumbers_cm-1": "27 59 72 95 106 157 167 182 209 218 384 548", "to_the_nearest_spectators_Å": ["Cl4–C(l) 2.83", "Cl4–C(l) 2.83", "Cl3–C(l) 3.06"], "structure_Å": "Al1 0.00 0.00 2.05; Cl2 0.07 0.82 3.97; Cl3 -0.74 -2.08 2.34; Cl4 3.78 1.78 2.33; Al(s) -2.01 0.51 -0.10; Al(s) 1.24 -1.78 -0.08; Co(s) 0.38 0.49 -0.13; Co(s) -1.23 -1.82 -0.06; Al(s) 2.81 0.54 0.19; Al(s) 4.43 2.77 0.25; C(l) 1.44 3.20 1.59; C(l) 5.92 0.08 1.60; C(l) -3.00 -4.06 1.71"}}, "notes": ["In RPBE the reactant lies above the free molecule at this structure, so barriers and rates from that state mean little there."], "doubts": ["Some of these results are doubtful; see the notes after them."], "notes_on_the_results": {"doubts": ["In rev-vdW-DF2 2 of 5 starts of AlCl3* on the clean face didn't stay as they were. The lowest of those became AlCl2* + Cl*, 0.40 eV below the given state, which may be short-lived.", "On PET-MAD 66 of 112 starts of AlCl3* on the clean face broke up, so it may split as it lands. Its state is only the lowest that stayed whole.", "On a rigid slab the saddle has no imaginary mode, so its lowest one is left out of the rates."]}, "run_times": ["a search for a fragment's layers with the learned potential PET-MAD (92 atoms): 2,304 s on 16 vCPUs (AMD EPYC).", "anneals by molecular dynamics, and relaxations with a learned potential, and not DFT (76 atoms): 90 s on one shared H100.", "relaxations with a learned potential, and not DFT (76 atoms): 2 s on one shared H100.", "rev-vdW-DF2 relaxation of a slab in our DFT code, 5 runs (76 atoms): 61 to 153 s each on 16 vCPUs (AMD EPYC).", "rev-vdW-DF2 single point on a slab in our DFT code, with a search for lower electronic states, 3 runs (76 to 80 atoms): 33 to 476 s each on 16 vCPUs (AMD EPYC).", "a search for a fragment's poses with the learned potential PET-MAD (68 atoms): 570 s on 16 vCPUs (AMD EPYC).", "a search for a step's saddles with the learned potential PET-MAD, 2 runs (68 to 80 atoms): 753 to 1,561 s each on 16 vCPUs (AMD EPYC).", "a search for a fragment's poses among spectators with the learned potential PET-MAD (80 atoms): 812 s on 16 vCPUs (AMD EPYC).", "rev-vdW-DF2 search for a saddle and its ends in our DFT code, with the learned potential PET-MAD choosing the steps (80 atoms): 1,195 s on 16 vCPUs (AMD EPYC).", "r²SCAN+rVV10 single point on a slab in our DFT code, with a search for lower electronic states, 2 runs (76 to 80 atoms): 97 to 152 s each on 16 vCPUs (AMD EPYC, Intel Xeon).", "optB88-vdW single point on a slab in our DFT code, with a search for lower electronic states, 2 runs (76 to 80 atoms): 43 to 46 s each on 16 vCPUs (AMD EPYC, Intel Xeon).", "RPBE single point on a slab in our DFT code, with a search for lower electronic states, 2 runs (76 to 80 atoms): 17 to 20 s each on 16 vCPUs (AMD EPYC).", "rev-vdW-DF2 force constants of an adsorbate by finite differences in our DFT code (80 atoms): 327 s on 16 vCPUs (AMD EPYC)."]}